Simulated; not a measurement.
{"material": "amorphous SiO₂/largely crystalline HfO₂ with an oxide layer of 50% In and 50% Zr", "family": "dipole layers between amorphous silica and largely crystalline hafnia", "design": {"dopant": "Zr", "codopant": "In", "share": 50}, "added_cations_1e14_per_cm2": {"In": 3.63, "Zr": 3.63}, "method": "Learned potentials made this structure. NEP89 quenched the two films, and PET-MAD relaxed them, and then, with every mass set to 25 u, melted the middle of the stack at 5000 K, held it at 3200 K for 4.5 ps, cooled it to 1400 K in 9 ps and then to 100 K, and relaxed it. r²SCAN at 500 eV (PAW, Γ point, dipole correction) then relaxed it for up to 12 steps, towards 0.12 eV/Å. Atoms tagged 0 stayed where the potentials put them, and those tagged 2 moved as one body. The undoped stacks' and crystalline oxides' values were calculated beforehand in the DFT code, with the same PAW files. A threshold shift is the vacuum step of a blank, which is the same stack with a layer of HfO₂, less this stack's.", "check_against_measurements": "This method missed its check: for six elements, differences between mean shifts were 0.32 V off, where 0.25 was allowed and predicting no change gives 0.44. That supports a large change's direction, and not its size. The other quantities are unchecked. No measured shift was compared for In. No measured shift was compared for Zr.", "limits": "There is no silicon channel, gate metal or fixed charge, and the layer was put at the interface by hand. The potentials have no explicit long-range electrostatics. PET-MAD's energies favour large dipoles more than r²SCAN's do, so it probably exaggerates differences between layers. The slab's free faces can set its gap. The melt's height is fixed by an assumed volume for each oxide, which the added thickness mostly repeats.", "note": "This is one small glass. Its step scatters from glass to glass by 0.6 to 1.2 V, depending on the layer, so only the mean of many is a prediction. A state's shares are as the DFT code divides it among the atoms, and another division would give other shares.", "zero_of_the_shifts": "The blank only adds HfO₂ to HfO₂, which should shift nothing, yet its vacuum step lies 0.26 ± 0.05 V from that of the stack with no layer, for an unknown cause. So the zero of these shifts is unsure by about that much, and those from the blank were mostly more negative than the measured ones. This layer's mean shift is negative from the blank and positive from the stack with no layer, so the calculation doesn't show which way it moves a threshold.", "threshold_shift_of_all_cells_V": {"mean": -0.121, "standard_error": 0.066, "cells": 128, "mean_from_the_stack_with_no_layer": 0.144}, "r2SCAN": {"vacuum_step_hafnia_less_silica_eV": -0.498, "slab_gap_eV": 2.876, "highest_filled_state_shares": {"O": 0.95, "Si": 0.0, "Hf": 0.02, "Zr": 0.02, "In": 0.02}, "lowest_empty_state_shares": {"O": 0.54, "Si": 0.02, "Hf": 0.04, "Zr": 0.02, "In": 0.38}, "threshold_shift_V": -1.051, "largest_force_left_eV_per_angstrom": 0.229, "dopants": {"In": {"effective_coordination_number": 4.52, "oxygen_bond_angstrom": 2.125, "share_of_its_oxygens_on_Si": 0.2, "share_of_its_oxygens_on_Hf": 0.47}, "Zr": {"effective_coordination_number": 5.73, "oxygen_bond_angstrom": 2.12, "share_of_its_oxygens_on_Si": 0.21, "share_of_its_oxygens_on_Hf": 0.53}}, "Si_O_Si_bridges": 44, "oxygens_on_one_Si": 8, "O_O_bonds": 0}, "structure_from_the_learned_potentials": {"cell_angstrom": [10.5, 10.5, 29.0], "elements": "O O Si O O O O O O O Si O O O Si Si O O Si Si O O Si Si O O Si O Si Si O Si Si Si Si Si O Si Si O Si O Si O O O O O Si O O O O O O Si O O O O O O O Si O O Si O O O O O Hf O O Hf O O O O O Hf Hf Hf O Hf O O O O Hf O O O Hf O O Hf Hf O O O O O O O Hf O O O Hf Hf Hf O O O O O O O O Hf O O O Hf Hf Hf O Hf O Hf O O Hf O O O O Hf Hf Hf O O Zr O O O O In O O Zr Zr In O O O O In In O Zr O O O", "tags": "0101110100101101000010010111110001110000000001010000111101111101111110002112122122111122222122111122112112122111211221212211211212222112112212211111111111111111111111", "positions_angstrom": [[8.918, 8.432, 8.314], [3.314, 10.275, 12.227], [9.775, 1.052, 7.08], [7.945, 10.086, 10.091], [10.073, 6.632, 12.76], [5.603, 0.558, 10.982], [4.837, 8.443, 7.912], [0.997, 6.027, 15.98], [6.283, 1.078, 8.528], [0.777, 1.049, 6.493], [6.497, 7.659, 12.039], [5.702, 6.305, 5.484], [0.962, 0.1, 10.9], [4.902, 6.519, 9.881], [7.134, 6.383, 6.356], [1.671, 10.169, 12.289], [3.78, 4.45, 5.229], [2.109, 9.531, 5.368], [1.842, 8.138, 6.209], [5.511, 2.351, 7.882], [9.876, 5.101, 17.918], [2.535, 3.349, 7.182], [4.111, 5.93, 5.879], [7.93, 3.752, 10.348], [6.579, 3.515, 7.659], [1.267, 8.621, 12.518], [0.52, 1.293, 9.894], [3.794, 4.848, 11.504], [10.392, 4.915, 16.351], [8.607, 8.598, 9.909], [4.159, 5.885, 7.503], [8.142, 3.76, 7.381], [2.794, 3.078, 8.751], [10.288, 3.417, 12.083], [2.226, 5.01, 11.03], [0.448, 7.468, 11.714], [8.94, 2.442, 6.781], [2.239, 0.499, 6.066], [9.228, 8.556, 6.723], [8.087, 7.658, 5.954], [5.133, 6.892, 8.346], [8.111, 5.044, 6.356], [3.501, 2.99, 5.918], [4.367, 2.756, 8.951], [4.866, 2.257, 6.408], [10.351, 2.343, 10.884], [2.849, 6.98, 5.56], [6.426, 4.401, 10.472], [3.508, 9.333, 8.241], [3.264, 0.193, 7.347], [6.653, 6.576, 7.898], [2.259, 8.384, 7.778], [7.531, 7.679, 10.765], [1.583, 6.502, 11.01], [1.267, 4.154, 12.039], [4.475, 9.912, 11.166], [0.204, 7.961, 6.266], [2.246, 4.381, 9.54], [7.648, 2.162, 10.478], [5.925, 6.158, 12.242], [5.255, 8.639, 11.752], [1.41, 0.449, 13.692], [8.663, 4.085, 8.892], [6.898, 0.822, 10.024], [3.636, 9.669, 9.799], [10.024, 8.232, 10.608], [5.249, 5.384, 11.002], [1.898, 1.833, 9.255], [10.27, 2.857, 13.605], [9.102, 10.183, 6.471], [2.8, 1.732, 5.135], [9.939, 0.973, 8.7], [10.3, 8.106, 23.438], [5.029, 0.032, 20.227], [8.442, 2.809, 19.837], [6.8, 2.858, 23.44], [0.155, 2.368, 18.732], [1.553, 4.151, 23.812], [3.3, 1.383, 22.051], [5.031, 8.019, 19.919], [10.298, 9.357, 21.854], [3.3, 2.857, 23.438], [4.873, 1.21, 18.466], [10.315, 8.954, 19.784], [8.417, 7.97, 20.003], [5.099, 6.604, 18.438], [8.55, 1.712, 23.865], [3.3, 6.634, 22.053], [6.801, 6.633, 22.052], [8.549, 9.401, 23.812], [8.55, 5.52, 22.34], [1.894, 1.156, 16.256], [10.301, 6.635, 22.049], [1.549, 1.71, 23.863], [1.582, 0.996, 18.298], [3.32, 7.621, 18.026], [9.982, 7.845, 17.996], [10.202, 4.038, 19.696], [3.3, 8.107, 23.44], [5.05, 1.711, 23.864], [1.586, 0.008, 20.161], [4.885, 2.377, 16.835], [10.3, 1.384, 22.052], [9.045, 5.029, 15.388], [6.304, 3.725, 15.022], [5.051, 6.961, 23.864], [8.418, 6.712, 18.451], [6.799, 9.356, 21.856], [10.299, 4.108, 21.858], [7.529, 1.45, 14.223], [6.758, 9.301, 19.724], [4.765, 4.314, 16.076], [6.802, 8.106, 23.439], [6.747, 0.317, 18.276], [3.069, 4.033, 15.109], [5.046, 4.151, 23.813], [8.547, 4.153, 23.814], [5.14, 10.101, 15.566], [6.8, 1.384, 22.053], [5.313, 2.799, 19.647], [8.552, 6.96, 23.865], [5.05, 0.27, 22.34], [6.721, 7.942, 18.01], [6.79, 5.332, 18.206], [3.3, 4.107, 21.854], [3.437, 4.034, 19.705], [6.869, 4.019, 19.741], [1.549, 0.271, 22.337], [5.061, 5.335, 20.211], [5.05, 5.521, 22.34], [5.049, 9.401, 23.813], [8.549, 0.272, 22.339], [6.8, 4.106, 21.856], [2.964, 2.276, 18.967], [3.181, 8.967, 19.746], [1.548, 9.401, 23.81], [1.57, 4.786, 20.084], [8.598, 5.369, 20.153], [3.3, 9.355, 21.855], [10.3, 2.857, 23.44], [2.524, 7.283, 16.237], [1.549, 5.521, 22.34], [1.549, 6.96, 23.865], [9.22, 0.83, 16.281], [8.692, 1.3, 18.341], [8.318, 7.99, 15.848], [8.536, 0.008, 20.165], [8.915, 4.214, 11.593], [1.43, 8.959, 16.057], [6.122, 8.268, 15.587], [7.125, 7.938, 13.521], [3.521, 8.22, 14.835], [1.775, 2.539, 14.752], [3.01, 10.184, 15.096], [9.885, 9.33, 16.402], [5.042, 6.476, 16.233], [0.356, 3.387, 16.073], [3.636, 1.513, 14.35], [3.897, 4.895, 17.943], [8.757, 6.743, 14.24], [5.644, 1.602, 14.909], [3.354, 10.31, 18.132], [8.562, 2.646, 15.322], [7.912, 2.777, 17.219], [10.348, 10.331, 18.266], [1.5, 7.949, 20.003]]}, "structure_after_r2SCAN": {"cell_angstrom": [10.5, 10.5, 29.0], "elements": "O O Si O O O O O O O Si O O O Si Si O O Si Si O O Si Si O O Si O Si Si O Si Si Si Si Si O Si Si O Si O Si O O O O O Si O O O O O O Si O O O O O O O Si O O Si O O O O O Hf O O Hf O O O O O Hf Hf Hf O Hf O O O O Hf O O O Hf O O Hf Hf O O O O O O O Hf O O O Hf Hf Hf O O O O O O O O Hf O O O Hf Hf Hf O Hf O Hf O O Hf O O O O Hf Hf Hf O O Zr O O O O In O O Zr Zr In O O O O In In O Zr O O O", "tags": "0101110100101101000010010111110001110000000001010000111101111101111110002112122122111122222122111122112112122111211221212211211212222112112212211111111111111111111111", "positions_angstrom": [[8.918, 8.432, 8.314], [3.295, 10.496, 12.164], [9.775, 1.052, 7.08], [7.959, 10.152, 10.085], [10.144, 6.697, 12.608], [5.607, 0.646, 10.979], [4.837, 8.443, 7.912], [0.732, 7.174, 15.431], [6.283, 1.078, 8.528], [0.777, 1.049, 6.493], [6.487, 7.813, 11.942], [5.702, 6.305, 5.484], [0.917, 0.1, 10.811], [4.893, 6.565, 9.88], [7.134, 6.383, 6.356], [1.663, 10.206, 12.187], [3.78, 4.45, 5.229], [2.109, 9.531, 5.368], [1.842, 8.138, 6.209], [5.511, 2.351, 7.882], [10.048, 6.099, 17.559], [2.535, 3.349, 7.182], [4.111, 5.93, 5.879], [7.921, 3.814, 10.339], [6.579, 3.515, 7.659], [1.416, 8.625, 12.332], [0.5, 1.348, 9.897], [3.836, 4.924, 11.506], [10.499, 5.843, 16.004], [8.603, 8.66, 9.881], [4.159, 5.885, 7.503], [8.142, 3.76, 7.381], [2.794, 3.078, 8.751], [10.301, 3.6, 12.05], [2.299, 5.086, 10.977], [0.522, 7.521, 11.563], [8.94, 2.442, 6.781], [2.239, 0.499, 6.066], [9.228, 8.556, 6.723], [8.087, 7.658, 5.954], [5.133, 6.892, 8.346], [8.111, 5.044, 6.356], [3.501, 2.99, 5.918], [4.367, 2.756, 8.951], [4.866, 2.257, 6.408], [10.437, 2.434, 10.939], [2.849, 6.98, 5.56], [6.435, 4.476, 10.497], [3.508, 9.333, 8.241], [3.264, 0.193, 7.347], [6.653, 6.576, 7.898], [2.259, 8.384, 7.778], [7.482, 7.736, 10.638], [1.61, 6.538, 10.822], [1.36, 4.268, 12.063], [4.449, 10.031, 11.139], [0.204, 7.961, 6.266], [2.279, 4.388, 9.532], [7.657, 2.224, 10.473], [5.943, 6.318, 12.238], [5.188, 8.719, 11.665], [1.273, 0.493, 13.523], [8.663, 4.085, 8.892], [6.908, 0.879, 10.03], [3.614, 9.74, 9.779], [10.025, 8.32, 10.557], [5.287, 5.484, 11.031], [1.878, 1.859, 9.239], [10.247, 3.34, 13.632], [9.102, 10.183, 6.471], [2.8, 1.732, 5.135], [9.939, 0.973, 8.7], [10.469, 9.1, 22.99], [5.164, 1.015, 19.779], [8.658, 3.782, 19.54], [6.969, 3.852, 22.993], [0.307, 3.361, 18.289], [1.722, 5.146, 23.364], [3.469, 2.377, 21.603], [5.228, 9.0, 19.471], [10.467, 10.352, 21.407], [3.469, 3.851, 22.99], [5.03, 2.199, 18.02], [10.496, 9.953, 19.349], [8.578, 8.972, 19.602], [5.282, 7.56, 17.997], [8.719, 2.706, 23.417], [3.469, 7.628, 21.605], [6.97, 7.627, 21.604], [8.717, 10.395, 23.365], [8.719, 6.515, 21.892], [1.968, 2.101, 15.796], [10.47, 7.63, 21.601], [1.718, 2.704, 23.415], [1.734, 1.98, 17.847], [3.501, 8.534, 17.648], [10.132, 8.846, 17.58], [10.389, 5.008, 19.296], [3.469, 9.101, 22.992], [5.218, 2.705, 23.416], [1.755, 0.994, 19.704], [4.942, 3.263, 16.306], [10.468, 2.378, 21.604], [9.109, 5.687, 15.143], [6.505, 4.544, 14.631], [5.22, 7.955, 23.417], [8.594, 7.706, 18.078], [6.968, 10.35, 21.408], [10.468, 5.102, 21.41], [7.463, 2.238, 13.842], [6.903, 10.279, 19.289], [4.989, 5.297, 15.634], [6.97, 9.1, 22.992], [6.881, 1.272, 17.857], [3.341, 5.041, 14.604], [5.215, 5.146, 23.365], [8.715, 5.147, 23.367], [5.187, 10.868, 14.993], [6.969, 2.378, 21.605], [5.477, 3.791, 19.178], [8.721, 7.954, 23.417], [5.219, 1.265, 21.892], [6.913, 8.942, 17.55], [7.0, 6.33, 17.792], [3.469, 5.101, 21.407], [3.61, 5.009, 19.258], [7.077, 4.96, 19.263], [1.718, 1.265, 21.889], [5.23, 6.312, 19.749], [5.219, 6.515, 21.892], [5.218, 10.395, 23.365], [8.717, 1.266, 21.892], [6.968, 5.1, 21.409], [3.117, 3.255, 18.52], [3.372, 9.958, 19.299], [1.717, 10.396, 23.363], [1.751, 5.775, 19.638], [8.769, 6.35, 19.73], [3.469, 10.35, 21.407], [10.469, 3.851, 22.993], [2.361, 8.239, 16.027], [1.718, 6.516, 21.892], [1.718, 7.955, 23.417], [9.189, 1.825, 15.957], [8.832, 2.295, 18.035], [8.556, 9.012, 15.358], [8.681, 1.004, 19.744], [8.946, 4.343, 11.498], [1.562, 10.011, 16.041], [6.36, 9.169, 15.243], [7.21, 8.321, 13.287], [3.365, 8.966, 14.595], [1.968, 3.602, 14.408], [3.021, 10.991, 14.759], [10.002, 10.397, 15.977], [5.416, 7.362, 15.817], [0.898, 4.551, 15.846], [3.538, 2.325, 13.795], [4.073, 5.844, 17.473], [9.005, 7.47, 14.051], [5.548, 2.424, 14.387], [3.53, 11.29, 17.67], [8.392, 3.51, 15.007], [7.888, 3.774, 17.019], [10.471, 11.352, 17.854], [1.674, 8.95, 19.546]]}, "run_times": ["melt and quench of 2 cells with the learned potential PET-MAD, 64 runs (166 atoms): 2,356 to 4,833 s each on 4 vCPUs (AMD EPYC, Intel Xeon).", "r²SCAN relaxation, 128 runs (166 atoms): 92 to 1,070 s each on 16 vCPUs (AMD EPYC, Intel Xeon).", "HSE06 single point, 4 runs (166 atoms): 469 to 972 s each on 16 vCPUs (AMD EPYC, Intel Xeon)."]}